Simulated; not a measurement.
{"formula": "Li4HfGeO6", "space_group": "C2", "property": "band gap", "method": {"name": "HSE06, without phonons or spin–orbit coupling, but for the values that name the coupling", "program": "dft", "known_error": "In our tests on crystals other than halides to which it gave 4 to 6 eV, HSE06 missed 14 measured band gaps by 0.4 eV on average, nearly always too narrow, and 28 edges of absorption by as much, either way."}, "notes": ["The change that spin–orbit coupling makes to the gap is from HSE06 made self-consistent with it.", "Coordinates of k are in the reciprocal axes of the conventional cell."], "structure": {"cell": {"a": 5.144, "b": 8.989, "c": 5.107, "beta": 108.67}, "sites": [["Li", "2a", 0, 0, 0], ["Li", "2a", 0, 0.3021, 0], ["Li", "2a", 0, 0.6227, 0], ["Li", "2b", 0, 0.4723, 0.5], ["Hf", "2b", 0, 0.8068, 0.5], ["Ge", "2b", 0, 0.1398, 0.5], ["O", "4c", 0.2171, 0.9837, 0.7301], ["O", "4c", 0.233, 0.1446, 0.2741], ["O", "4c", 0.2332, 0.2866, 0.7282]], "relaxed_in": "r²SCAN", "starting_structure": "a calculated one from the Open Quantum Materials Database"}, "values": {"band_gap_eV": 5.84, "gap_type": "indirect", "valence_top_at": "zone-boundary point k = (0, 1, 0)", "conduction_bottom_at": "Γ", "least_direct_gap_eV": 5.93, "least_direct_gap_at": "Γ", "band_gap_with_spin_orbit_eV": 5.84, "least_direct_gap_with_spin_orbit_eV": 5.88}, "ground_state": {"method": "r²SCAN", "program": "dft", "energy_above_hull_meV_per_atom": 47, "band_gap_eV": 4.77, "band_gap_with_spin_orbit_eV": 4.76, "magnetic_order": "none"}, "run_times": {"this_property": ["HSE06 single point with band energies (12 atoms, 60 k-points, bands at 5 k-points): 29 s on 16 vCPUs (Intel Xeon).", "HSE06 single point (12 atoms, 36 k-points): 10 s on 16 vCPUs (Intel Xeon).", "HSE06+SOC single point (12 atoms, 36 k-points): 59 s on 16 vCPUs (Intel Xeon).", "Together these used 26 vCPU-minutes."]}}